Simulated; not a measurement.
{"formula": "MnGa2AlS6", "space_group": "C2/c", "property": "magnetic ground state among collinear orders", "method": {"name": "r²SCAN", "program": "dft", "known_error": "On insulators without a U in our tests, it told rightly whether a magnet has a net moment or is an antiferromagnet in 124 of 135, missed measured ordered moments by 0.4 μB on average, and gave an order to 9 of 22 that really have none. Its competing phases and elements may have used any of our builds. Put on one zero, their energies agreed within 0.13 meV per atom in nine of ten, but about one magnetic run in fifty ended in another state."}, "notes": ["The moments are spins alone, and a site's is that within a sphere whose radius is about 0.4 of its atom's shortest bond.", "A label such as S1 counts that element's sites, in the structure's order."], "caution": "Some of these results are doubtful; see the notes after them.", "values": {"magnetic_order": "antiferromagnetic", "kind_of_order_is_decided_in_this_method": true, "net_moment_μB_per_formula_unit": 0.0, "site_moments_μB": {"Mn": [3.67, -3.67], "S1": [0.06, -0.06], "S2": [0.05, -0.05]}, "list_of_orders": [{"order": "the ground state's order (spins opposed in all of the Mn–Mn pairs at 3.71 Å and none at 7.05 Å)", "energy_meV_per_magnetic_atom": -1.5}, {"order": "parallel spins", "energy_meV_per_magnetic_atom": 0}, {"order": "spins opposed in half of the Mn–Mn pairs at 3.71 Å and all at 7.05 Å", "energy_meV_per_magnetic_atom": 0.2}, {"order": "spins opposed in all of the Mn–Mn pairs at 3.71 Å and half at 7.05 Å", "energy_meV_per_magnetic_atom": 0.5}]}, "structure": {"cell": {"a": 11.513, "b": 10.565, "c": 6.351, "beta": 97.59}, "sites": [["Mn", "4e", 0, 0.0895, 0.25], ["Ga", "8f", 0.1827, 0.4074, 0.2937], ["Al", "4e", 0, 0.7428, 0.25], ["S", "8f", 0.1138, 0.0858, 0.6346], ["S", "8f", 0.1185, 0.2364, 0.098], ["S", "8f", 0.1281, 0.4089, 0.6247]], "relaxed_in": "r²SCAN", "starting_structure": "a calculated one from the Alexandria database"}, "ground_state": {"method": "r²SCAN", "program": "dft", "energy_above_hull_meV_per_atom": 66}, "notes_on_the_results": {"notes": ["By their coarse meshes of k-points, the list's energies can be several meV off.", "Spins are opposed in all of the Mn–Mn pairs at 3.70 Å. The spins form alternating (1 0 −1) layers, 2.9 Å apart.", "This is the lowest state found from nine collinear starts. The list's distances and energies, per Mn, are from rougher runs with fewer k-points, on the structure relaxed from parallel spins. With the two compared states relaxed and with the full k-points, this state lies 3.5 meV per Mn below parallel spins. The list leaves out further states, from +1.7 up. In the list, the state at 0 is a metal.", "Without a U, the gap in r²SCAN of a compound with moments on an open d shell can be several times too narrow."]}}